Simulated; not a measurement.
{"material": "amorphous SiO₂/largely crystalline HfO₂ with an oxide layer of 75% Th and 25% Al", "family": "dipole layers between amorphous silica and largely crystalline hafnia", "design": {"dopant": "Th", "codopant": "Al", "share": 25}, "added_cations_1e14_per_cm2": {"Al": 1.81, "Th": 5.44}, "method": "Learned potentials made this structure. NEP89 quenched the two films, and PET-MAD relaxed them, and then, with every mass set to 25 u, melted the middle of the stack at 5000 K, held it at 3200 K for 4.5 ps, cooled it to 1400 K in 9 ps and then to 100 K, and relaxed it. r²SCAN at 500 eV (PAW, Γ point, dipole correction) then relaxed it for up to 12 steps, towards 0.12 eV/Å. Atoms tagged 0 stayed where the potentials put them, and those tagged 2 moved as one body. The undoped stacks' and crystalline oxides' values were calculated beforehand in the DFT code, with the same PAW files. A threshold shift is the vacuum step of a blank, which is the same stack with a layer of HfO₂, less this stack's.", "check_against_measurements": "This method missed its check: for six elements, differences between mean shifts were 0.32 V off, where 0.25 was allowed and predicting no change gives 0.44. That supports a large change's direction, and not its size. The other quantities are unchecked. Measured with Al alone, in other stacks: +40 mV for each 10¹⁴/cm² (Suarez-Segovia et al., IEEE Electron Device Letters), and +0.12 V for 0.56 nm of its oxide (Zheng et al., IEEE Transactions on Electron Devices, 2022). No measured shift was compared for Th.", "limits": "There is no silicon channel, gate metal or fixed charge, and the layer was put at the interface by hand. The potentials have no explicit long-range electrostatics. PET-MAD's energies favour large dipoles more than r²SCAN's do, so it probably exaggerates differences between layers. The slab's free faces can set its gap. The melt's height is fixed by an assumed volume for each oxide, which the added thickness mostly repeats.", "note": "This is one small glass. Its step scatters from glass to glass by 0.6 to 1.2 V, depending on the layer, so only the mean of many is a prediction. A state's shares are as the DFT code divides it among the atoms, and another division would give other shares.", "zero_of_the_shifts": "The blank only adds HfO₂ to HfO₂, which should shift nothing, yet its vacuum step lies 0.26 ± 0.05 V from that of the stack with no layer, for an unknown cause. So the zero of these shifts is unsure by about that much, and those from the blank were mostly more negative than the measured ones. This layer's mean shift is negative from the blank and positive from the stack with no layer, so the calculation doesn't show which way it moves a threshold.", "threshold_shift_of_all_cells_V": {"mean": -0.252, "standard_error": 0.064, "cells": 127, "mean_from_the_stack_with_no_layer": 0.019}, "r2SCAN": {"vacuum_step_hafnia_less_silica_eV": -0.575, "slab_gap_eV": 3.7, "highest_filled_state_shares": {"O": 0.95, "Si": 0.0, "Hf": 0.05, "Th": 0.0, "Al": 0.0}, "lowest_empty_state_shares": {"O": 0.53, "Si": 0.44, "Hf": 0.0, "Th": 0.03, "Al": 0.0}, "threshold_shift_V": -0.918, "largest_force_left_eV_per_angstrom": 0.117, "dopants": {"Al": {"effective_coordination_number": 4.41, "oxygen_bond_angstrom": 1.809, "share_of_its_oxygens_on_Si": 0.38, "share_of_its_oxygens_on_Hf": 0.38}, "Th": {"effective_coordination_number": 5.46, "oxygen_bond_angstrom": 2.333, "share_of_its_oxygens_on_Si": 0.44, "share_of_its_oxygens_on_Hf": 0.59}}, "Si_O_Si_bridges": 38, "oxygens_on_one_Si": 19, "O_O_bonds": 0}, "HSE06_on_that_structure": {"vacuum_step_hafnia_less_silica_eV": -0.686, "slab_gap_eV": 4.763}, "structure_from_the_learned_potentials": {"cell_angstrom": [10.5, 10.5, 29.0], "elements": "O Si Si O O Si Si O O Si O O Si O O O O O Si O O O O O O O O O Si O O Si O O O Si Si O O O Si O O O Si O O Si O O Si Si Si O Si O O O O Si O O Si Si Si O Si Si O O O O Hf Hf O Hf Hf O O O Hf Hf O O O O O O O O O O Hf O O O Hf Hf Hf O O O O O O Hf O Hf O O O O O O O O O Hf Hf Hf O O O Hf O O O Hf O O Hf Hf Hf O O Hf O O Hf O O Hf O Hf O O O O O O O Th Th O O Th Th O O O Al Th O O Th Al O", "tags": "10001011111010010011000010101010111011110000100001011100011010100010011012111211221212221212222112122111222112121122222121111112121121222211112211111111111111111111111", "positions_angstrom": [[7.237, 8.097, 10.602], [2.773, 7.508, 5.913], [5.548, 6.995, 6.717], [3.584, 1.217, 7.658], [2.553, 2.59, 9.463], [3.217, 6.475, 8.424], [10.3, 4.941, 10.429], [6.368, 5.362, 13.595], [3.646, 0.327, 10.133], [4.225, 10.134, 11.486], [0.738, 1.73, 11.238], [2.497, 7.604, 7.513], [1.823, 2.858, 10.853], [8.548, 8.969, 5.755], [0.393, 4.509, 6.492], [1.94, 6.992, 12.438], [6.854, 7.806, 7.229], [10.115, 5.268, 8.855], [3.815, 1.627, 9.211], [5.837, 10.246, 11.422], [9.142, 8.653, 8.326], [6.147, 5.694, 5.956], [2.276, 0.732, 5.526], [8.913, 0.657, 7.293], [4.482, 6.3, 12.179], [10.33, 0.14, 5.148], [8.771, 4.636, 13.412], [8.212, 4.478, 7.199], [2.198, 3.157, 13.574], [4.796, 1.503, 5.376], [9.376, 3.749, 11.133], [2.027, 4.667, 6.446], [2.95, 6.613, 9.986], [0.658, 3.86, 13.347], [5.162, 2.377, 9.724], [0.05, 9.358, 8.746], [6.284, 3.462, 9.266], [2.843, 2.91, 12.114], [3.738, 8.62, 11.351], [5.958, 8.774, 16.748], [6.69, 4.342, 6.656], [7.545, 0.778, 5.032], [4.416, 7.71, 5.761], [2.776, 3.269, 6.036], [7.255, 9.691, 10.891], [5.593, 3.934, 7.799], [2.401, 5.958, 5.478], [9.656, 5.201, 7.308], [9.346, 6.672, 6.697], [8.323, 9.967, 12.095], [8.824, 0.057, 5.76], [5.231, 6.568, 13.617], [3.237, 7.116, 11.503], [0.417, 9.547, 10.215], [1.202, 10.078, 5.853], [2.55, 5.073, 7.934], [4.798, 6.534, 8.078], [9.865, 6.225, 11.303], [6.639, 4.693, 10.238], [6.364, 1.635, 5.789], [7.704, 2.603, 9.045], [6.475, 1.238, 7.371], [9.642, 3.431, 12.723], [3.366, 1.736, 6.143], [7.773, 1.135, 8.355], [0.888, 9.844, 7.444], [4.903, 10.068, 16.684], [8.456, 7.984, 7.021], [6.737, 3.186, 5.544], [3.629, 0.235, 12.835], [7.708, 0.043, 9.546], [1.851, 8.677, 5.26], [4.402, 5.604, 19.603], [4.469, 2.236, 23.542], [3.005, 4.324, 14.26], [8.113, 4.662, 19.503], [0.992, 10.293, 19.092], [2.718, 1.087, 23.966], [9.597, 5.466, 15.792], [8.672, 2.783, 19.639], [2.716, 10.153, 22.439], [6.222, 10.152, 22.437], [7.384, 4.424, 17.583], [4.469, 3.488, 21.96], [7.193, 6.699, 15.73], [6.221, 8.779, 23.907], [9.719, 8.778, 23.918], [7.98, 8.74, 21.956], [4.32, 10.199, 18.222], [2.717, 6.34, 23.967], [6.086, 10.293, 20.318], [4.469, 0.764, 22.151], [9.716, 4.898, 22.443], [7.968, 6.016, 22.147], [6.22, 1.087, 23.965], [3.142, 7.333, 19.805], [6.53, 6.953, 17.585], [4.468, 7.486, 23.539], [1.108, 6.678, 20.041], [0.961, 8.74, 21.956], [7.971, 3.49, 21.958], [9.778, 0.058, 20.077], [8.342, 1.053, 17.566], [6.229, 4.92, 20.281], [0.968, 0.767, 22.15], [2.715, 4.899, 22.445], [4.467, 6.014, 22.152], [1.739, 3.734, 18.542], [5.715, 7.407, 19.423], [6.22, 3.528, 23.913], [3.69, 9.971, 15.652], [7.971, 0.767, 22.147], [2.771, 10.081, 20.304], [2.019, 1.735, 19.094], [0.968, 3.489, 21.963], [2.714, 8.779, 23.907], [6.219, 6.338, 23.966], [7.971, 2.234, 23.541], [6.219, 4.9, 22.442], [10.04, 6.806, 17.212], [4.47, 8.739, 21.956], [2.459, 5.014, 20.297], [9.022, 7.566, 13.559], [6.795, 2.404, 16.974], [3.971, 3.671, 18.974], [9.854, 5.384, 20.346], [0.94, 5.727, 18.281], [7.97, 7.486, 23.538], [2.568, 3.954, 16.831], [9.714, 3.526, 23.917], [8.005, 1.01, 19.547], [4.069, 4.794, 15.896], [0.965, 7.487, 23.54], [0.593, 8.274, 18.916], [9.716, 6.334, 23.968], [9.719, 10.148, 22.441], [9.718, 1.083, 23.968], [0.966, 6.015, 22.152], [4.503, 8.895, 19.853], [0.692, 10.417, 17.055], [4.792, 5.856, 17.614], [7.67, 4.798, 15.204], [2.718, 3.529, 23.918], [0.968, 2.233, 23.545], [4.316, 6.548, 14.919], [0.098, 3.03, 17.657], [1.933, 1.776, 14.425], [0.843, 7.528, 15.716], [1.278, 4.382, 10.668], [8.349, 6.594, 18.416], [5.749, 3.772, 15.734], [10.148, 1.83, 16.02], [4.226, 1.712, 19.821], [6.223, 2.0, 18.876], [9.424, 1.961, 13.268], [10.412, 0.053, 12.449], [7.661, 8.878, 14.795], [8.216, 2.849, 15.567], [5.828, 0.816, 16.225], [1.292, 9.688, 14.182], [2.788, 0.122, 14.333], [7.539, 6.221, 11.671], [9.495, 10.333, 14.788], [6.162, 7.884, 13.372], [0.37, 6.355, 13.812], [0.256, 9.251, 15.688], [9.171, 8.506, 16.474]]}, "structure_after_r2SCAN": {"cell_angstrom": [10.5, 10.5, 29.0], "elements": "O Si Si O O Si Si O O Si O O Si O O O O O Si O O O O O O O O O Si O O Si O O O Si Si O O O Si O O O Si O O Si O O Si Si Si O Si O O O O Si O O Si Si Si O Si Si O O O O Hf Hf O Hf Hf O O O Hf Hf O O O O O O O O O O Hf O O O Hf Hf Hf O O O O O O Hf O Hf O O O O O O O O O Hf Hf Hf O O O Hf O O O Hf O O Hf Hf Hf O O Hf O O Hf O O Hf O Hf O O O O O O O Th Th O O Th Th O O O Al Th O O Th Al O", "tags": "10001011111010010011000010101010111011110000100001011100011010100010011012111211221212221212222112122111222112121122222121111112121121222211112211111111111111111111111", "positions_angstrom": [[7.141, 8.135, 10.523], [2.773, 7.508, 5.913], [5.548, 6.995, 6.717], [3.584, 1.217, 7.658], [2.553, 2.674, 9.452], [3.217, 6.475, 8.424], [10.267, 4.984, 10.428], [6.248, 5.428, 13.527], [3.539, 0.371, 10.116], [4.144, 10.175, 11.451], [0.685, 1.799, 11.171], [2.497, 7.604, 7.513], [1.791, 2.92, 10.833], [8.548, 8.969, 5.755], [0.393, 4.509, 6.492], [1.812, 7.124, 12.386], [6.854, 7.806, 7.229], [10.115, 5.268, 8.855], [3.779, 1.664, 9.206], [5.751, 10.31, 11.347], [9.142, 8.653, 8.326], [6.147, 5.694, 5.956], [2.276, 0.732, 5.526], [8.913, 0.657, 7.293], [4.331, 6.307, 12.13], [10.33, 0.14, 5.148], [8.641, 4.7, 13.349], [8.212, 4.478, 7.199], [2.068, 3.266, 13.549], [4.796, 1.503, 5.376], [9.309, 3.802, 11.075], [2.027, 4.667, 6.446], [2.871, 6.647, 9.96], [0.507, 3.891, 13.302], [5.152, 2.365, 9.717], [0.05, 9.358, 8.746], [6.272, 3.453, 9.265], [2.773, 2.973, 12.126], [3.688, 8.655, 11.3], [5.819, 8.951, 16.635], [6.69, 4.342, 6.656], [7.545, 0.778, 5.032], [4.416, 7.71, 5.761], [2.776, 3.269, 6.036], [7.167, 9.71, 10.867], [5.593, 3.934, 7.799], [2.401, 5.958, 5.478], [9.656, 5.201, 7.308], [9.346, 6.672, 6.697], [8.193, 9.966, 12.107], [8.824, 0.057, 5.76], [5.109, 6.629, 13.534], [3.122, 7.178, 11.47], [0.366, 9.582, 10.222], [1.202, 10.078, 5.853], [2.55, 5.073, 7.934], [4.798, 6.534, 8.078], [9.803, 6.269, 11.279], [6.605, 4.7, 10.217], [6.364, 1.635, 5.789], [7.698, 2.605, 9.038], [6.475, 1.238, 7.371], [9.499, 3.49, 12.67], [3.366, 1.736, 6.143], [7.773, 1.135, 8.355], [0.888, 9.844, 7.444], [4.717, 10.195, 16.592], [8.456, 7.984, 7.021], [6.737, 3.186, 5.544], [3.554, 0.277, 12.801], [7.703, 0.057, 9.548], [1.851, 8.677, 5.26], [4.177, 5.76, 19.494], [4.226, 2.413, 23.428], [2.752, 4.544, 14.192], [7.89, 4.788, 19.402], [0.764, 10.444, 19.008], [2.474, 1.264, 23.852], [9.437, 5.594, 15.712], [8.409, 2.897, 19.548], [2.472, 10.33, 22.325], [5.978, 10.329, 22.323], [7.222, 4.536, 17.468], [4.225, 3.666, 21.847], [7.018, 6.835, 15.645], [5.977, 8.956, 23.793], [9.476, 8.955, 23.805], [7.736, 8.918, 21.842], [4.12, 10.326, 18.118], [2.473, 6.517, 23.854], [5.843, 10.468, 20.216], [4.225, 0.941, 22.038], [9.473, 5.075, 22.329], [7.725, 6.194, 22.034], [5.976, 1.264, 23.852], [2.909, 7.486, 19.686], [6.322, 7.131, 17.488], [4.225, 7.663, 23.425], [0.885, 6.834, 19.942], [0.717, 8.917, 21.842], [7.728, 3.668, 21.845], [9.545, 0.214, 19.975], [8.12, 1.176, 17.462], [5.998, 5.082, 20.162], [0.724, 0.945, 22.036], [2.472, 5.077, 22.332], [4.224, 6.191, 22.039], [1.493, 3.896, 18.423], [5.488, 7.575, 19.311], [5.977, 3.705, 23.8], [3.505, 10.007, 15.579], [7.727, 0.944, 22.033], [2.535, 10.237, 20.193], [1.813, 1.888, 18.984], [0.724, 3.666, 21.849], [2.471, 8.957, 23.793], [5.975, 6.516, 23.852], [7.727, 2.411, 23.427], [5.975, 5.078, 22.329], [9.825, 6.956, 17.136], [4.226, 8.916, 21.842], [2.228, 5.169, 20.2], [8.911, 7.592, 13.504], [6.577, 2.534, 16.861], [3.734, 3.847, 18.838], [9.618, 5.514, 20.234], [0.717, 5.88, 18.195], [7.727, 7.663, 23.425], [2.304, 4.138, 16.71], [9.471, 3.703, 23.803], [7.755, 1.124, 19.45], [3.869, 4.955, 15.848], [0.722, 7.664, 23.426], [0.357, 8.429, 18.829], [9.472, 6.512, 23.854], [9.475, 10.325, 22.327], [9.475, 1.26, 23.854], [0.723, 6.192, 22.038], [4.261, 9.038, 19.747], [0.519, 10.556, 16.972], [4.597, 6.018, 17.513], [7.518, 4.918, 15.154], [2.475, 3.706, 23.804], [0.724, 2.41, 23.431], [4.205, 6.681, 14.84], [-0.145, 3.172, 17.577], [1.855, 1.884, 14.399], [0.686, 7.653, 15.67], [1.246, 4.449, 10.687], [8.124, 6.737, 18.314], [5.514, 3.907, 15.677], [9.916, 1.923, 15.948], [3.996, 1.878, 19.696], [5.992, 2.15, 18.76], [9.258, 2.015, 13.172], [10.309, 0.133, 12.388], [7.529, 8.961, 14.646], [7.997, 2.953, 15.449], [5.548, 0.994, 16.116], [1.157, 9.791, 14.103], [2.655, 0.217, 14.266], [7.462, 6.271, 11.637], [9.367, 10.433, 14.693], [6.058, 7.92, 13.218], [0.28, 6.409, 13.792], [0.107, 9.373, 15.622], [9.003, 8.65, 16.375]]}, "run_times": ["melt and quench of 2 cells with the learned potential PET-MAD, 64 runs (167 atoms): 3,600 to 5,682 s each on 4 vCPUs (AMD EPYC).", "r²SCAN relaxation, 127 runs (167 atoms): 162 to 1,112 s each on 16 vCPUs (AMD EPYC, Intel Xeon).", "HSE06 single point, 4 runs (167 atoms): 688 to 862 s each on 16 vCPUs (AMD EPYC, Intel Xeon)."]}